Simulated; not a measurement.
{"material": "Two layers of InSe, parallel, under a vertical pressure of 0.5 GPa", "series": ["Two layers of InSe, parallel: the vertical pressure changes"], "method": "Plane-wave PAW DFT in VASP, with static nuclei and a dipole correction, for a free-standing stack. It's relaxed in r²SCAN+rVV10 at 380 eV and 9×9 k-points, and again in each of rev-vdW-DF2, optB86b-vdW and LDA, on that method's own lattice. The lattice is the lone layer's. HSE06-D3(BJ) gives single points on the r²SCAN+rVV10 structures, at 350 eV and 6×6 k-points. Levels are generalised Kohn–Sham ones, on the mesh and the lines of symmetry, or for HSE06 on its mesh and at the main method's edges and valleys. Spin–orbit coupling is left out unless it's named, and starts with spin were tried in r²SCAN+rVV10. Each layer's type of structure is assumed, and it may never have been made in that form. The whole upper layer is shifted along the cell's long diagonal, and at each shift only its mean place in the plane is held. Each stacking keeps its symmetry, which in the hollows is threefold. Barriers and stresses are read from a Fourier series through those energies and slopes. The pressure is a constant force on the outermost atoms, whose work the energies include. Real bilayers switch by moving their walls, so the barrier gives no coercive field. The FFT grids are set by hand, so that compared runs share them, and VASP warns wherever one is under its accurate size.", "definitions": "In the eclipsed stacking the facing anions lie over each other, and the hollow ones are a third and two thirds of the cell's long diagonal from it. A stacking's letters are its planes' sites from the bottom, with capitals for the anions and a space between layers. Two layers are parallel if the sites run the same way from the first plane of each to its second. The binding energy is against the layers alone on the same lattice, per area of one interface, and a spacing is between the facing planes of atoms. The potential's step is the electrostatic potential in the vacuum above less that below, and so is positive where the dipole points up. An electron's vacuum level is that much higher below than above. The polarisation is the dipole per area, which is ε₀ times the step. The moved electrons are those that cross the middle of a gap as the layers are put together.", "known_errors": ["Against measurements, r²SCAN+rVV10's mean absolute error, as a share of their mean, is 16% for the steps of BN's and four dichalcogenides' parallel stacks of 2 to 6 layers (chiefly Wang et al., arXiv:2108.07659, and Cao et al., arXiv:2407.20303; 14 values, mostly too low; 18% in changes between like cases, with 13 of 16 the right way; mark met); 2.8% for a BN bilayer's steps up to 1.7 GPa (arXiv:2609.30491; 5 values, mostly too high; 13% in changes between like cases, with 10 of 10 the right way; mark met); 6% for the splittings at K between the layers of WSe₂ (2 values; 36% in changes between like cases, with 1 of 1 the right way; mark met); 7% for bilayers' shear modes (10 values, mostly too low; 29% in changes between like cases, with 4 of 4 the right way; mark met); 6% for their breathing modes (7 values, mostly too low; 48% in changes between like cases, with 5 of 5 the right way; mark met); 51% for a shear wall's width in WS₂ (Weston et al., arXiv:1911.12664, who don't define it; 1 value, too high; mark missed); 0.3% for hexagonal layers' lattice constants, against their bulk crystals' (11 values, mostly too high; 2.2% in changes between like cases, with 53 of 53 the right way; mark met); 1.6% for the distances between layers' middles, against their bulk crystals' (13 values, mostly too high; 3.4% in changes between like cases, with 67 of 67 the right way; mark met). The marks are our own, and were set beforehand.", "Barriers and binding energies weren't checked against measurements. In an early sample of these bilayers, the bridge's energy differs from the RPA's by 6% (40 cases, and 30% at worst) in r²SCAN+rVV10, and by 77% (40 cases, mostly above, and 124% at worst) in HSE06-D3(BJ). Neither the RPA nor HSE06-D3(BJ) has its own spacings, on which that energy depends steeply.", "The LDA has no long-range dispersion. Its binding energies in an early sample of bilayers differ from r²SCAN+rVV10's by 34% (144 cases, mostly below, and 50% at worst).", "In an early sample, Quantum ESPRESSO differs from VASP by 7% (47 cases, mostly below, and at worst −9.9 against +1.9 mV) in the step, and 11% (56 cases, mostly below, and 18% at worst) in the bridge's energy. Each such percentage is the sum of the differences' sizes over the sum of the values'. A later case can differ by more than the sample's worst.", "A Janus layer's own step differs between the codes through Quantum ESPRESSO's potentials, which were made for PBE. In one MoSSe layer its step is 11% under VASP's with PseudoDojo's and 5% over with SG15's, while harder potentials move VASP's by under 2%.", "Band edges and gaps weren't checked against measurements. These methods' gaps, HSE06's included, are usually under a free layer's quasiparticle gap."], "layers_from_the_bottom": [{"layer": "InSe", "structure": "of GaSe's type", "r²SCAN+rVV10": {"own_lattice_constant_A": 4.005, "strain_percent": 0.0, "size_of_its_own_step_V": 0.0}}], "symmetry": "The two hollow stackings are each other's mirror images, with the same energy and opposite dipoles. So only the first is listed, and the bridge and the eclipsed stacking have no vertical dipole.", "lattice_constant_A": {"r²SCAN+rVV10": 4.005, "rev-vdW-DF2": 4.035, "optB86b-vdW": 4.022, "LDA": 3.951}, "stackings": {"first hollow": {"sites": "AbbA BccB", "spacing_A": {"r²SCAN+rVV10": 3.026, "rev-vdW-DF2": 2.917, "optB86b-vdW": 2.919, "LDA": 2.79}, "potential's_step_mV": {"r²SCAN+rVV10": -2.4, "rev-vdW-DF2": -10.9, "optB86b-vdW": -11.4, "LDA": -16.5, "HSE06-D3(BJ)": -0.6}, "upward_force_left_on_the_upper_layer_eV_per_A_per_cell": {"HSE06-D3(BJ)": -0.105}, "electrons_moved_up_1e12_per_cm2": {"r²SCAN+rVV10": [0.42]}, "rise_of_the_mean_potential_at_the_atoms_between_the_layers_mV": {"r²SCAN+rVV10": -3.0, "rev-vdW-DF2": -11.5, "rev-vdW-DF2 with spin–orbit coupling": -11.7, "optB86b-vdW": -11.8, "LDA": -18.5, "HSE06": -0.7}, "shear_mode_of_rigid_layers_per_cm": {"r²SCAN+rVV10": 14.4, "optB86b-vdW": 14.8, "LDA": 16.1}, "breathing_mode_of_rigid_layers_per_cm": {"r²SCAN+rVV10": 26.1, "rev-vdW-DF2": 26.3, "optB86b-vdW": 26.4, "LDA": 28.1}, "gap_eV": {"r²SCAN+rVV10": 1.488, "rev-vdW-DF2": 0.917, "rev-vdW-DF2 with spin–orbit coupling": 0.898, "optB86b-vdW": 0.993, "LDA": 1.033, "HSE06": 1.828}, "valence_and_conduction_edges_against_the_vacuum_above_eV": {"r²SCAN+rVV10": [-5.903, -4.414], "rev-vdW-DF2": [-5.812, -4.895], "rev-vdW-DF2 with spin–orbit coupling": [-5.784, -4.886], "optB86b-vdW": [-5.787, -4.794], "LDA": [-5.763, -4.73], "HSE06": [-6.116, -4.288]}, "their_places": {"r²SCAN+rVV10": ["0.19 of the way from Γ to K, with 50% and 50% on the layers from the bottom", "Γ, with 48% and 52% on the layers from the bottom"], "rev-vdW-DF2 with spin–orbit coupling": ["0.19 of the way from Γ to K, with 50% and 50% on the layers from the bottom", "Γ, with 48% and 52% on the layers from the bottom"], "HSE06": ["0.17 of the way from Γ to M, with 51% and 49% on the layers from the bottom", "Γ, with 48% and 52% on the layers from the bottom"]}}, "bridge": {"sites": "midway between the hollows", "energy_over_the_first_hollow_meV_per_cell": {"r²SCAN+rVV10": 24.67, "LDA": 27.65, "HSE06-D3(BJ)": 34.62}, "spacing_A": {"r²SCAN+rVV10": 3.157, "LDA": 2.939}, "upward_force_left_on_the_upper_layer_eV_per_A_per_cell": {"HSE06-D3(BJ)": -0.101}}, "eclipsed": {"sites": "AbbA AbbA", "energy_over_the_first_hollow_meV_per_cell": {"r²SCAN+rVV10": 118.01, "LDA": 115.89, "HSE06-D3(BJ)": 169.26}, "spacing_A": {"r²SCAN+rVV10": 3.753, "rev-vdW-DF2": 3.657, "optB86b-vdW": 3.652, "LDA": 3.588}, "upward_force_left_on_the_upper_layer_eV_per_A_per_cell": {"HSE06-D3(BJ)": -0.09}}}, "sliding_between_the_hollows": {"change_in_the_step_from_the_first_to_the_second_mV": {"r²SCAN+rVV10": 4.9, "rev-vdW-DF2": 21.8, "optB86b-vdW": 22.8, "LDA": 33.0, "HSE06-D3(BJ)": 1.3}, "half_the_change_in_polarisation_pC_per_m": {"r²SCAN+rVV10": 0.022, "rev-vdW-DF2": 0.097, "optB86b-vdW": 0.101, "LDA": 0.146, "HSE06-D3(BJ)": 0.006}, "methods_agree_on_that_change's_sign": "yes", "barrier_from_the_lower_hollow_meV_per_cell": {"r²SCAN+rVV10": 24.67, "LDA": 27.65}, "barrier_from_the_lower_hollow_meV_per_A2": {"r²SCAN+rVV10": 1.776, "LDA": 2.045}, "largest_shear_stress_out_of_the_lower_hollow_MPa": {"r²SCAN+rVV10": 385.0, "LDA": 457.0}}, "lone_wall_between_opposite_domains": {"model": "These are worked out from each method's sliding curve and the layer's stiffness, by the continuum Frenkel–Kontorova model of two flat sheets that share the strain, and not from a cell with a wall in it. A shear wall runs along the slip, and a tensile one across it. The width is the slip over its steepest gradient.", "layer's_C11_and_C12_N_per_m": {"r²SCAN+rVV10": [59.9, 17.5], "rev-vdW-DF2": [51.9, 13.9], "optB86b-vdW": [52.7, 14.4], "LDA": [57.5, 16.5]}, "shear_wall's_energy_eV_per_nm": {"r²SCAN+rVV10": 0.745, "optB86b-vdW": 0.727, "LDA": 0.784}, "shear_wall's_width_nm": {"r²SCAN+rVV10": 3.15, "optB86b-vdW": 2.95, "LDA": 2.86}, "tensile_wall's_energy_eV_per_nm": {"r²SCAN+rVV10": 1.253, "optB86b-vdW": 1.206, "LDA": 1.313}, "tensile_wall's_width_nm": {"r²SCAN+rVV10": 5.3, "optB86b-vdW": 4.89, "LDA": 4.78}}, "r²SCAN+rVV10_along_the_long_diagonal": {"shift_from_the_eclipsed_stacking_A": [0.0, 1.156, 2.312, 2.89, 3.469], "energy_meV_per_cell": [118.01, 73.38, 0.0, 13.87, 24.67], "spacing_A": [3.753, 3.43, 3.026, 3.099, 3.157], "potential's_step_mV": [0.0, 0.8, -2.4, -0.9, 0.0]}, "r²SCAN+rVV10_structure_in_the_first_hollow": {"cell_A": [[3.4685, -2.0026, 0.0], [3.4685, 2.0026, 0.0], [0.0, 0.0, 28.0]], "fractional_positions": {"Se": "0.0000 0.0000 0.2556; 0.0000 0.0000 0.4460; 0.3333 0.3333 0.5540; 0.3333 0.3333 0.7443", "In": "0.3333 0.3333 0.3011; 0.3333 0.3333 0.4004; 0.6667 0.6667 0.5995; 0.6667 0.6667 0.6988"}}, "run_times": ["r²SCAN+rVV10 relaxation in VASP, 5 runs (4 to 8 atoms): 88 to 1,008 s each on 8 vCPUs (AMD EPYC, Intel Xeon).", "r²SCAN+rVV10 relaxation in VASP, 6 runs (4 to 8 atoms): 197 to 700 s each on 16 vCPUs (AMD EPYC, Intel Xeon).", "r²SCAN+rVV10 single point and bands in VASP (8 atoms): 264 s on 16 vCPUs (AMD EPYC).", "r²SCAN+rVV10 single points in VASP (8 atoms): 1,090 s on 8 vCPUs (AMD EPYC).", "rev-vdW-DF2 relaxation in VASP, 9 runs (4 to 8 atoms): 66 to 846 s each on 8 vCPUs (AMD EPYC).", "rev-vdW-DF2 single point and bands in VASP (8 atoms): 153 s on 16 vCPUs (AMD EPYC).", "rev-vdW-DF2 single point and bands with spin–orbit coupling in VASP (8 atoms): 472 s on 32 vCPUs (Intel Xeon).", "rev-vdW-DF2 single points in VASP (8 atoms): 267 s on 8 vCPUs (Intel Xeon).", "optB86b-vdW relaxation in VASP, 9 runs (4 to 8 atoms): 85 to 662 s each on 8 vCPUs (AMD EPYC, Intel Xeon).", "optB86b-vdW single point and bands in VASP (8 atoms): 130 s on 16 vCPUs (AMD EPYC).", "optB86b-vdW single points in VASP (8 atoms): 382 s on 8 vCPUs (AMD EPYC).", "LDA relaxation in VASP, 9 runs (4 to 8 atoms): 34 to 641 s each on 8 vCPUs (AMD EPYC, Intel Xeon).", "LDA single point and bands in VASP (8 atoms): 100 s on 16 vCPUs (AMD EPYC).", "LDA single points in VASP (8 atoms): 179 s on 8 vCPUs (Intel Xeon).", "HSE06-D3(BJ) single point in VASP, 3 runs (8 atoms): 654 to 872 s each on 32 vCPUs (AMD EPYC, Intel Xeon).", "r²SCAN+rVV10 single points with spin in VASP (8 atoms): 995 s on 8 vCPUs (AMD EPYC).", "r²SCAN+rVV10 single points of the layers, together and alone, in VASP (8 atoms): 292 s on 8 vCPUs (AMD EPYC)."]}